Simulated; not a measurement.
{"series": "Ions by the loss of OH from La(OH)X2, in the gas", "what_changes": "the ligand X", "about": "These values are gathered from the members' own records, and the series may have further members that aren't given here. A pair of members is compared in the methods that have both. The methods disagree on it if two put it in opposite orders, each by more than any stated margin, and it's otherwise too close to tell if one is within that margin. Signs are counted likewise. A percentage is null where the mean size is within the margin. Agreement between methods doesn't show that they're right.", "quantities": [{"quantity": "the threshold at 0 K of dissociative attachment, with the electron on what is lost, in eV", "methods_and_checks": ["A threshold is the least energy that an electron has to bring for the parts at rest, with no barrier or resonance calculated, and a negative one means that the step gives out energy. Single points in PySCF, in a triple-zeta basis with diffuse functions (quadruple zeta for CCSD(T)), on ωB97X-D3(BJ) structures, with a shared spin–orbit shift and, unless the value is vertical, zero-point energy. A member may never have been made. Each ion has the lowest form that any start reached. Other isomers weren't searched for, and may lie lower. Thresholds of attachment aren't checked against measurements."], "members": [{"member": "e⁻ + LaH2(OH) → LaH2 + OH⁻ (X = H)", "ωB97M-V": 3.82, "PBE0-D3(BJ)": 3.68, "r²SCAN-D4": 3.65, "B2GP-PLYP-D3(BJ)": 3.68, "CCSD(T)": 3.7}, {"member": "e⁻ + LaMe2(OH) → LaMe2 + OH⁻ (X = Me)", "ωB97M-V": 3.7, "PBE0-D3(BJ)": 3.54, "r²SCAN-D4": 3.51, "B2GP-PLYP-D3(BJ)": 3.52, "CCSD(T)": 3.55}, {"member": "e⁻ + LaEt2(OH) → LaEt2 + OH⁻ (X = Et)", "note": "LaEt2(OH) has 2 further La–C contacts at a bonding distance (2.91, 2.92 Å) and 2 further La–H contacts at a bonding distance (2.51 Å). LaEt2 has 2 further La–C contacts at a bonding distance (2.89 Å) and 2 further La–H contacts at a bonding distance (2.51 Å).", "ωB97M-V": 3.77, "PBE0-D3(BJ)": 3.6, "r²SCAN-D4": 3.57, "B2GP-PLYP-D3(BJ)": 3.62, "CCSD(T)": 3.6}, {"member": "e⁻ + LaI2(OH) → LaI2 + OH⁻ (X = I)", "ωB97M-V": 3.95, "PBE0-D3(BJ)": 3.79, "r²SCAN-D4": 3.78, "B2GP-PLYP-D3(BJ)": 3.61, "CCSD(T)": 3.82}, {"member": "e⁻ + La(NMe2)2(OH) → La(NMe2)2 + OH⁻ (X = NMe2, dimethylamido)", "ωB97M-V": 3.57, "PBE0-D3(BJ)": 3.41, "r²SCAN-D4": 3.4, "B2GP-PLYP-D3(BJ)": 3.4, "CCSD(T)": 3.37}, {"member": "e⁻ + La(NEtMe)2(OH) → La(NEtMe)2 + OH⁻ (X = NEtMe, ethylmethylamido)", "note": "La(NEtMe)2(OH) has 1 further La–C contact at a bonding distance (3.23 Å).", "ωB97M-V": 3.64, "PBE0-D3(BJ)": 3.48, "r²SCAN-D4": 3.48, "B2GP-PLYP-D3(BJ)": 3.49}, {"member": "e⁻ + La(OH)(OEt)2 → La(OEt)2 + OH⁻ (X = OEt, ethoxo)", "ωB97M-V": 3.52, "PBE0-D3(BJ)": 3.37, "r²SCAN-D4": 3.35, "B2GP-PLYP-D3(BJ)": 3.35, "CCSD(T)": 3.36}, {"member": "e⁻ + La(OH)(OiPr)2 → La(OiPr)2 + OH⁻ (X = OiPr, isopropoxo)", "ωB97M-V": 3.49, "PBE0-D3(BJ)": 3.35, "r²SCAN-D4": 3.32, "B2GP-PLYP-D3(BJ)": 3.32}], "agreement": {"margin": 0.05, "all methods": {"on_each_member's_sign": {"agree": 8, "disagree": 0}, "on_each_pair's_order": {"agree": 21, "disagree": 1, "too_close_to_tell": 6}}, "PBE0-D3(BJ) against ωB97M-V": {"on_each_member's_sign": {"agree": 8, "disagree": 0}, "on_each_pair's_order": {"agree": 25, "disagree": 0, "too_close_to_tell": 3}, "mean_difference": -0.155, "mean_absolute_difference_as_percent_of_the_mean_size": 4.2, "mean_absolute_difference_in_changes_between_members_as_percent_of_their_mean_size": 6.3}, "r²SCAN-D4 against ωB97M-V": {"on_each_member's_sign": {"agree": 8, "disagree": 0}, "on_each_pair's_order": {"agree": 24, "disagree": 0, "too_close_to_tell": 4}, "mean_difference": -0.175, "mean_absolute_difference_as_percent_of_the_mean_size": 4.8, "mean_absolute_difference_in_changes_between_members_as_percent_of_their_mean_size": 7.1}, "B2GP-PLYP-D3(BJ) against ωB97M-V": {"on_each_member's_sign": {"agree": 8, "disagree": 0}, "on_each_pair's_order": {"agree": 22, "disagree": 1, "too_close_to_tell": 5}, "mean_difference": -0.184, "mean_absolute_difference_as_percent_of_the_mean_size": 5.0, "mean_absolute_difference_in_changes_between_members_as_percent_of_their_mean_size": 29.9}, "CCSD(T) against ωB97M-V": {"on_each_member's_sign": {"agree": 6, "disagree": 0}, "on_each_pair's_order": {"agree": 12, "disagree": 0, "too_close_to_tell": 3}, "mean_difference": -0.155, "mean_absolute_difference_as_percent_of_the_mean_size": 4.2, "mean_absolute_difference_in_changes_between_members_as_percent_of_their_mean_size": 17.8}}}, {"quantity": "the threshold at 0 K of dissociative ionisation, in eV", "methods_and_checks": ["A threshold is the least energy that an electron has to bring for the parts at rest, with no barrier or resonance calculated, and a negative one means that the step gives out energy. Single points in PySCF, in a triple-zeta basis with diffuse functions (quadruple zeta for CCSD(T)), on ωB97X-D3(BJ) structures, with a shared spin–orbit shift and, unless the value is vertical, zero-point energy. A member may never have been made. Each ion has the lowest form that any start reached. Other isomers weren't searched for, and may lie lower. The check that follows covers only the members that are marked as within it. On 16 measured thresholds of dissociative ionisation (of halomethanes, three hydrides and three carbonyls), ωB97M-V is off by a mean of 0.25 eV (2.1%), which passes the limit of 3% that was set beforehand, as do its trends."], "members": [{"member": "e⁻ + LaMe2(OH) → LaMe2⁺ + OH + 2 e⁻ (X = Me)", "ωB97M-V": 10.51, "PBE0-D3(BJ)": 10.32, "r²SCAN-D4": 10.32, "B2GP-PLYP-D3(BJ)": 10.49, "CCSD(T)": 10.55}, {"member": "e⁻ + LaEt2(OH) → LaEt2⁺ + OH + 2 e⁻ (X = Et)", "note": "LaEt2(OH) has 2 further La–C contacts at a bonding distance (2.91, 2.92 Å) and 2 further La–H contacts at a bonding distance (2.51 Å).", "ωB97M-V": 10.02, "PBE0-D3(BJ)": 9.81, "r²SCAN-D4": 9.83, "B2GP-PLYP-D3(BJ)": 10.0, "CCSD(T)": 10.04}, {"member": "e⁻ + LaI2(OH) → LaI2⁺ + OH + 2 e⁻ (X = I)", "ωB97M-V": 11.55, "PBE0-D3(BJ)": 11.27, "r²SCAN-D4": 11.31, "B2GP-PLYP-D3(BJ)": 11.23, "CCSD(T)": 11.53}, {"member": "e⁻ + La(NMe2)2(OH) → La(NMe2)2⁺ + OH + 2 e⁻ (X = NMe2, dimethylamido)", "ωB97M-V": 9.81, "PBE0-D3(BJ)": 9.61, "r²SCAN-D4": 9.61, "B2GP-PLYP-D3(BJ)": 9.76, "CCSD(T)": 9.79}, {"member": "e⁻ + La(NEtMe)2(OH) → La(NEtMe)2⁺ (rearranged) + OH + 2 e⁻ (X = NEtMe, ethylmethylamido)", "note": "La(NEtMe)2(OH) has 1 further La–C contact at a bonding distance (3.23 Å). La(NEtMe)2⁺ has 2 new La–C contacts at a bonding distance (3.08 Å). So this value isn't comparable with an intact ion's.", "ωB97M-V": 9.7, "PBE0-D3(BJ)": 9.5, "r²SCAN-D4": 9.54, "B2GP-PLYP-D3(BJ)": 9.63}, {"member": "e⁻ + La(OH)(OEt)2 → La(OEt)2⁺ + OH + 2 e⁻ (X = OEt, ethoxo)", "ωB97M-V": 9.89, "PBE0-D3(BJ)": 9.71, "r²SCAN-D4": 9.7, "B2GP-PLYP-D3(BJ)": 9.84, "CCSD(T)": 9.88}, {"member": "e⁻ + La(OH)(OiPr)2 → La(OiPr)2⁺ + OH + 2 e⁻ (X = OiPr, isopropoxo)", "ωB97M-V": 9.83, "PBE0-D3(BJ)": 9.65, "r²SCAN-D4": 9.64, "B2GP-PLYP-D3(BJ)": 9.78}], "agreement": {"margin": 0.05, "all methods": {"on_each_member's_sign": {"agree": 7, "disagree": 0}, "on_each_pair's_order": {"agree": 20, "disagree": 0, "too_close_to_tell": 1}}, "PBE0-D3(BJ) against ωB97M-V": {"on_each_member's_sign": {"agree": 7, "disagree": 0}, "on_each_pair's_order": {"agree": 20, "disagree": 0, "too_close_to_tell": 1}, "mean_difference": -0.206, "mean_absolute_difference_as_percent_of_the_mean_size": 2.0, "mean_absolute_difference_in_changes_between_members_as_percent_of_their_mean_size": 5.2}, "r²SCAN-D4 against ωB97M-V": {"on_each_member's_sign": {"agree": 7, "disagree": 0}, "on_each_pair's_order": {"agree": 20, "disagree": 0, "too_close_to_tell": 1}, "mean_difference": -0.194, "mean_absolute_difference_as_percent_of_the_mean_size": 1.9, "mean_absolute_difference_in_changes_between_members_as_percent_of_their_mean_size": 3.6}, "B2GP-PLYP-D3(BJ) against ωB97M-V": {"on_each_member's_sign": {"agree": 7, "disagree": 0}, "on_each_pair's_order": {"agree": 20, "disagree": 0, "too_close_to_tell": 1}, "mean_difference": -0.0829, "mean_absolute_difference_as_percent_of_the_mean_size": 0.8, "mean_absolute_difference_in_changes_between_members_as_percent_of_their_mean_size": 14.0}, "CCSD(T) against ωB97M-V": {"on_each_member's_sign": {"agree": 5, "disagree": 0}, "on_each_pair's_order": {"agree": 10, "disagree": 0}, "mean_difference": 0.002, "mean_absolute_difference_as_percent_of_the_mean_size": 0.2, "mean_absolute_difference_in_changes_between_members_as_percent_of_their_mean_size": 3.9}}}, {"quantity": "the threshold at 0 K of dissociative attachment, with the electron on what remains, in eV", "methods_and_checks": ["A threshold is the least energy that an electron has to bring for the parts at rest, with no barrier or resonance calculated, and a negative one means that the step gives out energy. Single points in PySCF, in a triple-zeta basis with diffuse functions (quadruple zeta for CCSD(T)), on ωB97X-D3(BJ) structures, with a shared spin–orbit shift and, unless the value is vertical, zero-point energy. A member may never have been made. Each ion has the lowest form that any start reached. Other isomers weren't searched for, and may lie lower. Thresholds of attachment aren't checked against measurements."], "members": [{"member": "e⁻ + LaMe2(OH) → LaMe2⁻ + OH (X = Me)", "ωB97M-V": 4.59, "PBE0-D3(BJ)": 4.41, "r²SCAN-D4": 4.53, "B2GP-PLYP-D3(BJ)": 4.45, "CCSD(T)": 4.33}, {"member": "e⁻ + LaEt2(OH) → LaEt2⁻ (rearranged) + OH (X = Et)", "note": "LaEt2(OH) has 2 further La–C contacts at a bonding distance (2.91, 2.92 Å) and 2 further La–H contacts at a bonding distance (2.51 Å). LaEt2⁻ has 1 stretched or broken La–H bond (3.63 Å). So this value isn't comparable with an intact ion's.", "ωB97M-V": 4.87, "PBE0-D3(BJ)": 4.67, "r²SCAN-D4": 4.66, "B2GP-PLYP-D3(BJ)": 4.76, "CCSD(T)": 4.58}, {"member": "e⁻ + LaI2(OH) → LaI2⁻ + OH (X = I)", "ωB97M-V": 4.05, "PBE0-D3(BJ)": 3.93, "r²SCAN-D4": 3.95, "B2GP-PLYP-D3(BJ)": 3.85, "CCSD(T)": 3.93}, {"member": "e⁻ + La(NMe2)2(OH) → La(NMe2)2⁻ + OH (X = NMe2, dimethylamido)", "ωB97M-V": 4.68, "PBE0-D3(BJ)": 4.47, "r²SCAN-D4": 4.57, "B2GP-PLYP-D3(BJ)": 4.57, "CCSD(T)": 4.41}, {"member": "e⁻ + La(NEtMe)2(OH) → La(NEtMe)2⁻ + OH (X = NEtMe, ethylmethylamido)", "note": "La(NEtMe)2(OH) has 1 further La–C contact at a bonding distance (3.23 Å).", "ωB97M-V": 4.73, "PBE0-D3(BJ)": 4.54, "r²SCAN-D4": 4.63, "B2GP-PLYP-D3(BJ)": 4.67}, {"member": "e⁻ + La(OH)(OEt)2 → La(OEt)2⁻ + OH (X = OEt, ethoxo)", "ωB97M-V": 4.6, "PBE0-D3(BJ)": 4.4, "r²SCAN-D4": 4.52, "B2GP-PLYP-D3(BJ)": 4.48, "CCSD(T)": 4.34}, {"member": "e⁻ + La(OH)(OiPr)2 → La(OiPr)2⁻ + OH (X = OiPr, isopropoxo)", "ωB97M-V": 4.53, "PBE0-D3(BJ)": 4.35, "r²SCAN-D4": 4.45, "B2GP-PLYP-D3(BJ)": 4.42}], "agreement": {"margin": 0.05, "all methods": {"on_each_member's_sign": {"agree": 7, "disagree": 0}, "on_each_pair's_order": {"agree": 14, "disagree": 0, "too_close_to_tell": 7}}, "PBE0-D3(BJ) against ωB97M-V": {"on_each_member's_sign": {"agree": 7, "disagree": 0}, "on_each_pair's_order": {"agree": 18, "disagree": 0, "too_close_to_tell": 3}, "mean_difference": -0.183, "mean_absolute_difference_as_percent_of_the_mean_size": 4.0, "mean_absolute_difference_in_changes_between_members_as_percent_of_their_mean_size": 11.2}, "r²SCAN-D4 against ωB97M-V": {"on_each_member's_sign": {"agree": 7, "disagree": 0}, "on_each_pair's_order": {"agree": 16, "disagree": 0, "too_close_to_tell": 5}, "mean_difference": -0.106, "mean_absolute_difference_as_percent_of_the_mean_size": 2.3, "mean_absolute_difference_in_changes_between_members_as_percent_of_their_mean_size": 18.0}, "B2GP-PLYP-D3(BJ) against ωB97M-V": {"on_each_member's_sign": {"agree": 7, "disagree": 0}, "on_each_pair's_order": {"agree": 18, "disagree": 0, "too_close_to_tell": 3}, "mean_difference": -0.121, "mean_absolute_difference_as_percent_of_the_mean_size": 2.7, "mean_absolute_difference_in_changes_between_members_as_percent_of_their_mean_size": 16.6}, "CCSD(T) against ωB97M-V": {"on_each_member's_sign": {"agree": 5, "disagree": 0}, "on_each_pair's_order": {"agree": 9, "disagree": 0, "too_close_to_tell": 1}, "mean_difference": -0.24, "mean_absolute_difference_as_percent_of_the_mean_size": 5.3, "mean_absolute_difference_in_changes_between_members_as_percent_of_their_mean_size": 20.2}}}]}